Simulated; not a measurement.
{"formula": "EuNiGeH2", "space_group": "P6_3/mmc", "property": "band gap", "method": {"name": "HSE06, without phonons or spin–orbit coupling", "program": "dft", "known_error": "In our tests HSE06 closed several narrow gaps, of up to 0.3 eV, and an optical one of 0.75 eV. A zero can also be false where the real crystal has a lower symmetry."}, "notes": ["The run keeps the crystal's symmetry, so it could miss a gap that needs orbitals or charges to order.", "The remaining notes are on the crystal's structure and ground state.", "r²SCAN puts Eu's filled 4f levels too high, which narrows the gap of a compound of divalent Eu or closes it, and its volume can be 5% too small.", "A non-collinear magnetic order, of which none was calculated, may be lower.", "r²SCAN can choose the wrong magnetic order in a metal."], "values": {"band_gap_eV": 0.0}, "structure": {"cell": {"a": 4.124, "c": 8.607}, "sites": [["Eu", "2a", 0, 0, 0], ["Ni", "2c", "1/3", "2/3", 0.25], ["Ge", "2d", "1/3", "2/3", 0.75], ["H", "4f", "1/3", "2/3", 0.0695]], "relaxed_in": "r²SCAN", "starting_structure": "a calculated one, made by putting other elements into a structure from the Materials Project or the Crystallography Open Database and relaxing it with the learned potential PET-OMat"}, "ground_state": {"method": "r²SCAN", "program": "dft", "energy_above_hull_meV_per_atom": 9, "band_gap_eV": 0.0, "magnetic_order": "antiferromagnetic"}, "run_times": {"this_property": ["HSE06 single point with band energies, 2 runs (20 atoms, 72 k-points, bands at 10 k-points, spin-polarised): 18 to 24 min each on 16 vCPUs (Intel Xeon).", "PBEsol+U single point (20 atoms, 12 k-points, spin-polarised): 25 s on 4 vCPUs (Intel Xeon).", "PBEsol+U search for the lowest filling of the orbitals (20 atoms, 12 k-points, spin-polarised, light settings): 20 s on 4 vCPUs (Intel Xeon).", "PBEsol+U single point (20 atoms, 12 k-points, spin-polarised): 24 s on 4 vCPUs (Intel Xeon).", "Together these used 11 vCPU-hours."]}}